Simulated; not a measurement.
{"formula": "Gd3ZnO", "space_group": "Pm-3m", "property": "electric field gradients and quadrupole couplings", "method": {"name": "r²SCAN", "program": "dft", "known_error": "In our tests on 74 crystals, none a known magnet or with a U, 83 quadrupole couplings lay typically 10% from the measured ones, but small ones can be far off, and in four salts with nearly degenerate d orbitals Fe's Mössbauer splittings were mostly 1.6 to 3 times too large."}, "notes": ["The gradients are for atoms at rest. Vzz is the tensor's principal value of largest size. A coupling is the size of eQVzz/h, for the isotope's tabulated quadrupole moment Q (Stone, IAEA, INDC(NDS)-0833, 2021).", "Spin–orbit coupling is left out, which can move the gradients at and beside Gd. In our tests it moved some heavy elements' by next to nothing, and Bi's in Bi₂Se₃ by over half.", "The gradient at Gd is less sure than the known error says: in our tests on three metals, Gd's was 0.4 to 1.6 times the measured one.", "The gradients are those of the magnetic state, whose order, uneven filling of the orbitals or slight distortion can give a site a gradient or an asymmetry that the structure's symmetry forbids. Where it makes a site's atoms differ, the largest is given. An NQR line leaves out the hyperfine field of that order, which would split it.", "The remaining notes are on the crystal's structure and ground state.", "r²SCAN can choose the wrong magnetic order in a metal."], "caution": "Some of these results are doubtful; see the notes after them.", "structure": {"cell": {"a": 4.776}, "sites": [["Gd", "3c", 0, 0.5, 0.5], ["Zn", "1a", 0, 0, 0], ["O", "1b", 0.5, 0.5, 0.5]], "relaxed_in": "r²SCAN", "starting_structure": "a calculated one from the Alexandria database"}, "values": {"sites": {"Gd": {"Vzz_1e21_V_per_m2": -11.5, "asymmetry": 0.12, "Vzz_axis": "along ⟨100⟩ (towards a neighbouring O)", "isotope": "155Gd", "quadrupole_coupling_size_MHz": 353, "highest_NQR_line_MHz": 177}, "Zn": {"Vzz_1e21_V_per_m2": -0.44, "asymmetry": 0.0, "isotope": "67Zn", "quadrupole_coupling_size_MHz": 1.29, "highest_NQR_line_MHz": 0.387}, "O": {"Vzz_1e21_V_per_m2": 0.18, "asymmetry": 0.0, "isotope": "17O", "quadrupole_coupling_size_MHz": 0.112, "highest_NQR_line_MHz": 0.034}}}, "ground_state": {"method": "r²SCAN", "program": "dft", "energy_above_hull_meV_per_atom": 79, "magnetic_order": "antiferromagnetic"}, "notes_on_the_results": {"notes": ["Among the atoms of Gd, Vzz lies along 3 different directions.", "At Zn and O, a coarser mesh of k-points may change the gradient by up to a quarter, or by 0.04 × 10²¹ V/m² where it is small.", "The remaining notes are on the crystal's structure and ground state.", "In its magnetic order, a distortion strains the crystal by up to 0.4% and shifts atoms by up to 0.03 Å, which is averaged out in the structure that is given."]}, "run_times": {"this_property": ["r²SCAN single point with electric field gradients, 2 runs (10 atoms, spin-polarised): 46 s (968 k-points) and 71 s (1,728 k-points) on 16 vCPUs (AMD EPYC)."]}}